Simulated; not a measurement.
{"formula": "AgIn2AsTe2", "space_group": "I-4m2", "property": "infrared spectrum", "method": {"name": "r²SCAN+rVV10, from the harmonic vibrations at Γ and the Born charges, with the response to a field in r²SCAN", "program": "dft", "known_error": "In our tests of r²SCAN on 200 measured infrared and Raman lines of 41 crystals, half of the frequencies were within 1.6% and nine in ten within 7%, soft ones worst, but no intensity was compared with a measurement."}, "notes": ["By symmetry, the optical modes are 2A1, seen in Raman spectra alone; and 3B2 + 5E, seen in both Raman and infrared spectra.", "Only a few kinds of bond are examined in naming a mode's motion, so it may also stretch others.", "The lines are at their harmonic, transverse frequencies. Stability away from Γ wasn't calculated. Intensities are areas, averaged over directions and for a mole of the formula as it's written. A relative one has the largest as 100, and is null where symmetry forbids the line. Brackets give the direction of the field that is absorbed. Only the main shares of the kinetic energy are given.", "The remaining notes are on the crystal's structure and ground state.", "r²SCAN+rVV10 puts Cu's and Ag's filled d levels too high, so such a compound's gap is typically 0.6 to 1.1 eV too narrow, and can close.", "With spin–orbit coupling a gap in r²SCAN+rVV10 is usually too narrow, so it needn't be nearer the real one than the gap without."], "caution": "Some of these results are doubtful; see the notes after them.", "structure": {"cell": {"a": 4.424, "c": 19.355}, "sites": [["Ag", "2a", 0, 0, 0], ["In", "4e", 0, 0, 0.326], ["As", "2c", 0, 0.5, 0.25], ["Te", "4f", 0, 0.5, 0.585]], "relaxed_in": "r²SCAN+rVV10", "starting_structure": "a calculated one, made by putting other elements into a structure from the Materials Project or the Crystallography Open Database and relaxing it with the learned potential PET-OMat"}, "values": {"infrared_active_lines": 8, "strongest_line_cm-1": null}, "ground_state": {"method": "r²SCAN+rVV10", "program": "dft", "energy_above_hull_meV_per_atom": 12, "magnetic_order": "none"}, "notes_on_the_results": {"notes": ["In r²SCAN+rVV10 the least direct gap is only 0.12 eV, under our limit of 0.3 eV, below which the response to a field may not be converged. So the spectrum's numbers are only as calculated, and none but the number of lines counts as a value.", "The Born charges, as means over directions and each element's atoms, are 1.26 for Ag, 2.64 for In, −2.48 for As and −2.03 for Te. A line's dipole needn't follow from the mean Born charges, since their principal values run from −2.67 to −1.38 for Te.", "The highest longitudinal wave lies at 217 cm⁻¹.", "Spin–orbit coupling closes the gap in r²SCAN+rVV10, so these values, which leave it out, may be far off."]}, "run_times": {"this_property": ["r²SCAN+rVV10 finite-difference Γ-point phonons with their ground state (6 atoms, 243 k-points): 61 s on 16 vCPUs (AMD EPYC).", "r²SCAN DFPT permittivity and Born charges with their ground state (6 atoms, 243 k-points, 3,087-point k-mesh for the density and further k-points of its own for the field's response): 55 s on 16 vCPUs (AMD EPYC).", "Together these used 31 vCPU-minutes."]}}